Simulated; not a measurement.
{"formula": "CuRuTeO6", "space_group": "C2/c", "property": "orbital make-up of the electronic states", "method": {"name": "r²SCAN+U (U = 3 eV on Cu), with Löwdin's projections of the states", "program": "our DFT code", "known_error": "In our tests on eleven compounds of Cr to Ni, VASP's U, which acts on other orbitals than our DFT code's, gave the d states 1 to 9 points more of the valence edge, in one made the lowest empty state another band's, and moved the d states' centre up by up to 0.4 eV and the anion's p down by up to 0.6 in the five where those were compared, while another choice of orbitals often changes a share by 10 to 60% of itself."}, "notes": ["Our DFT code projects the states on free atoms' orbitals, made orthogonal by Löwdin's method, and our own script averages over energy, so counts and shares are approximate.", "A shell's centre is the mean energy of the middle 80% of its filled states, over all its element's atoms, and its marks are the means around their 10% and 90% points. Its count includes its share of the bonds, so a formally empty shell has one too.", "What a shell has below the lowest energy that is counted, as in the 2s bands of N, O and F, is left out, so its count can be short.", "Energies are from the valence-band top, and states are counted down to −12 eV, or −17 for Te 5s. A shell may have gaps between its marks, so its centre is a mean and needn't be a level. Weight in a distant band can pull a mark far out, and the centre too.", "The U lowers the filled states of the shell that it acts on and raises the empty ones, so these figures depend on its size.", "The shares of the highest filled and the lowest empty state are means over any states that are degenerate with them. Those within 0.3 eV can differ, since a flatter band nearby can outweigh that state.", "The rest of the states lies in shells that aren't named, such as most elements' outer s, or in no orbital, as between the atoms. Most metals' empty p shells aren't projected on, so their neighbours' counts and shares take in part of that weight.", "These states are calculated without spin–orbit coupling, which would split Te 5p.", "The remaining notes are on the crystal's structure and ground state.", "The magnetic orders were compared without spin–orbit coupling, which is strong on Ru, and can change which is lowest.", "r²SCAN+U can choose the wrong magnetic order, or give one to a crystal that really has none.", "Where Cu is beyond divalent, the gap and the moments can be false: r²SCAN with a U gave both to LaCuO₃, whose films are paramagnetic metals (Wang et al., arXiv:2504.07369, 2025).", "With a U, an order of the d orbitals can distort a crystal far more than it really does."], "caution": "The crystal's structure or ground state is in some doubt; see the notes after the results.", "values": {"filled_shells": {"Cu 3d": {"electrons_per_atom": 9.2, "centre_eV": -4.38, "lower_mark_eV": -6.3, "upper_mark_eV": -2.6}, "Ru 4d": {"electrons_per_atom": 5.8, "centre_eV": -3.56, "lower_mark_eV": -7.3, "upper_mark_eV": -0.4}, "Te 5s": {"electrons_per_atom": 0.8, "centre_eV": -10.61, "lower_mark_eV": -11.2, "upper_mark_eV": -4.2}, "Te 5p": {"electrons_per_atom": 1.2, "centre_eV": -6.98, "lower_mark_eV": -7.9, "upper_mark_eV": -3.8}, "O 2p": {"electrons_per_atom": 4.9, "centre_eV": -4.25, "lower_mark_eV": -7.4, "upper_mark_eV": -1.8}}, "shares_within_0.3_eV_of_the_valence_band_top_percent": {"Ru 4d": 60, "O 2p": 30, "Cu 3d": 4, "Te 5s": 2, "Te 5p": 1, "the rest": 3}, "shares_within_0.3_eV_of_the_conduction_band_bottom_percent": {"Cu 3d": 53, "O 2p": 22, "Ru 4d": 18, "Te 5s": 1, "Te 5p": 1, "the rest": 5}, "shares_of_the_highest_filled_state_percent": {"Ru 4d": 63, "O 2p": 32, "Te 5s": 1, "Cu 3d": 1, "Te 5p": 1, "the rest": 2}, "shares_of_the_lowest_empty_state_percent": {"Cu 3d": 59, "O 2p": 17, "Ru 4d": 14, "Te 5s": 2, "Te 5p": 1, "the rest": 6}}, "structure": {"cell": {"a": 5.004, "b": 9.101, "c": 8.913, "beta": 91.61}, "sites": [["Cu", "4a", 0, 0, 0], ["Ru", "4e", 0, 0.3157, 0.25], ["Te", "4e", 0, 0.6424, 0.25], ["O", "8f", 0.155, 0.4824, 0.3686], ["O", "8f", 0.1805, 0.2034, 0.8639], ["O", "8f", 0.1819, 0.1516, 0.3708]], "relaxed_in": "r²SCAN+U (U = 3 eV on Cu)", "starting_structure": "a calculated one from the Alexandria database"}, "ground_state": {"method": "r²SCAN+U", "program": "our DFT code", "energy_above_hull_meV_per_atom": 76, "magnetic_order": "antiferromagnetic", "kind_of_order_is_decided_in_this_method": false}, "notes_on_the_results": {"notes": ["The remaining notes are on the crystal's structure and ground state.", "The crystal's relaxation began in space group P-31c with 18 atoms in the primitive cell, and didn't keep that symmetry.", "The electrons with a U may settle in several states, and this is the lowest that a search found in this cell.", "The ground state's band edges weren't searched for again with spin–orbit coupling, so its gap with that may be too wide.", "The crystal has moments on Ru, which has no U, and in our tests on such compounds the gap in r²SCAN+U was typically a third of HSE06's."]}, "run_times": {"this_property": ["Our DFT code, r²SCAN+U single point with density of states (36 atoms, 96 k-points, 539-point k-mesh for the density of states, spin-polarised): 3.8 min on 16 vCPUs (AMD EPYC)."]}}